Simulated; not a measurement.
{"formula": "NaP15", "space_group": "P-1", "property": "point defect", "of": {"defect": "P vacancy", "site": ["P", "2i", 0.1073, 0.9133, 0.3515]}, "method": {"name": "HSE06 supercell at one k-point, with the atoms held where r²SCAN+rVV10 left them after a search in PBEsol, and corrected for its size", "program": "VASP 6.6.1, with our DFT code for the band gap and the permittivities, and pydefect 0.10.1 for the correction"}, "notes": ["The remaining notes are on the crystal's structure and ground state.", "The gap in r²SCAN+rVV10 is typically 20 to 30% too narrow, by our tests."], "caution": "Some of these results are doubtful; see the notes after them.", "values": {"host_band_gap_eV": 2.04, "stable_charges": [1, 0, -1], "further_charges_may_be_stable": true, "transition_levels": [{"charges": "+1/0", "above_valence_band_eV": 1.46, "below_conduction_band_eV": 0.58}, {"charges": "0/-1", "above_valence_band_eV": 1.55, "below_conduction_band_eV": 0.49}]}, "structure": {"cell": {"a": 6.965, "b": 9.101, "c": 11.546, "alpha": 92.58, "beta": 100.03, "gamma": 106.96}, "sites": [["Na", "2i", 0.2109, 0.2113, 0.4985], ["P", "2i", 0.0122, 0.3392, 0.9037], ["P", "2i", 0.0221, 0.4446, 0.3361], ["P", "2i", 0.0193, 0.9013, 0.1614], ["P", "2i", 0.1073, 0.9133, 0.3515], ["P", "2i", 0.1054, 0.758, 0.7959], ["P", "2i", 0.2147, 0.5945, 0.2312], ["P", "2i", 0.2582, 0.4796, 0.6703], ["P", "2i", 0.2859, 0.8635, 0.6662], ["P", "2i", 0.3074, 0.9883, 0.0942], ["P", "2i", 0.3119, 0.4533, 0.8631], ["P", "2i", 0.3382, 0.6885, 0.9326], ["P", "2i", 0.3487, 0.8082, 0.3556], ["P", "2i", 0.3765, 0.2377, 0.1354], ["P", "2i", 0.4656, 0.0804, 0.7726], ["P", "2i", 0.4937, 0.7152, 0.6716]], "relaxed_in": "r²SCAN+rVV10", "starting_structure": "a calculated one from the Materials Project"}, "ground_state": {"method": "r²SCAN+rVV10", "program": "our DFT code", "energy_above_hull_meV_per_atom": 0, "magnetic_order": "none"}, "notes_on_the_results": {"notes": ["Charges from +3 to −1 were calculated, in a supercell of 64 atoms whose images lie 9.7 Å apart. There, at one mean-value k-point, away from Γ, VASP relaxed 16 defect structures with PBEsol, and then, with r²SCAN+rVV10, the best at each charge that the defect held. A relaxation stops, often at its first step in the second functional, once it is predicted to gain under 4 meV more in the first or 8 meV in the second, and that gain is counted. One that runs out of steps may have up to 50 meV left. The size correction (after Kumagai and Oba) uses a static permittivity of 7.7 to 11.4 by axis. Of three sites it is on the one that is lowest at a charge of +1, by 1.05 and 2.11 eV in PBEsol. Its other charges were started only there, and on another site its levels may differ. Of the 15 sites that P has, only three were calculated.", "VASP then ran HSE06 on three of the defect's structures and on the perfect cell, with the atoms held. Those are the states that were stable in r²SCAN or might become so, and the hybrid hasn't tested any other charge. The valence-band top is the perfect cell's highest level, moved by r²SCAN's step from its k-point to the true top, and the gap of 2.0 eV is HSE06's by our DFT code.", "As the Fermi level rises through the gap, the defect's charge seems to go from +1 to 0, then −1. (+1/0) lies 1.46 eV above the valence-band top and 0.58 eV below the conduction-band bottom. (0/−1) lies 1.55 eV above the valence-band top and 0.49 eV below the conduction-band bottom.", "Counting from the valence-band top, the study from r²SCAN+rVV10's energies, in the same gap, has (+1/0) at 1.28 eV; (0/−1) at 1.41 eV.", "At a charge of +1, its 2 nearest P (at first 2.16 Å away) move about 0.25 Å inwards, and two P have formed a bond of 2.27 Å. At a charge of 0, with one unpaired electron and 70% of the atoms' spin on two P, its 2 nearest P (at first 2.16 Å away) move about 0.3 Å inwards, and two P have formed a bond of 2.26 Å. At a charge of −1, its 2 nearest P (at first 2.16 Å away) move about 0.05 Å inwards.", "The study in r²SCAN has these doubts, which the hybrid hasn't tested. A separate search, for the crystal's doping limits, found this defect lower, with a formation energy at the valence-band top of 2.50 eV at a charge of −1, though perhaps on another site. So a stable charge or a level may be missing or wrong here.", "The charge 0 is stable by only 0.05 eV, which is within this method's error, so it may not be stable at all."], "on_the_method": {"known_error": "This sort of defect wasn't checked systematically, but donors' levels deeper than 0.1 eV were 0.3 eV from measured ones on average, and anion vacancies' 0.5 eV."}}, "run_times": {"this_property": ["Our DFT code, r²SCAN single point, 2 runs (32 atoms): 8 s (18 k-points) and 24 s (72 k-points) on 16 vCPUs (AMD EPYC).", "Our DFT code, r²SCAN single point with band energies, 3 runs (32 atoms, 18 k-points): from 15 s (bands at 30 k-points) to 31 s (bands at 96 k-points) on 16 vCPUs (AMD EPYC), summing to 71 s.", "Our DFT code, HSE06 single point with band energies (32 atoms, 18 k-points, bands at 5 k-points): 4.5 min on 32 vCPUs (Intel Xeon).", "Our DFT code, r²SCAN single point with band energies (32 atoms, 30 k-points, bands at 4 k-points): 16 s on 16 vCPUs (Intel Xeon).", "Our DFT code, r²SCAN DFPT Γ-point phonons, permittivity and Born charges with their ground state (32 atoms, 24 k-points, further k-points of its own for the field's response): 4.3 min on 16 vCPUs (Intel Xeon).", "pydefect, finite-size charge corrections, 17 runs: 2 to 3 s each on 4 vCPUs (AMD EPYC), summing to 35 s.", "Its runs, timed or not, include those on the perfect crystal, and the semilocal search for the defect's structures."]}}